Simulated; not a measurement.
{"formula": "MnP4", "space_group": "Cc", "property": "Seebeck coefficient against doping and temperature", "of": {"carriers": "holes"}, "method": {"name": "Boltzmann equation at a constant relaxation time, on HSE06's bands with spin–orbit coupling, as our own script fitted them to its levels and r²SCAN's", "program": "The DFT code and BoltzTraP2 26.3.1", "known_error": "In our tests on 16 doped crystals with gaps under 1 eV in r²SCAN, it missed 66 measured coefficients by 20 μV/K in the median, and nine in ten by under 70. Our checks add no k-points between the lines that a note describes, so a value can occasionally be off by several times what they show, above all where many bands cross near an edge, as in a supercell."}, "notes": ["Each mass is that of one parabolic band with as many holes and the same conductivity or Seebeck coefficient.", "The values without an axis are for grains of all orientations side by side. In so low a symmetry the axes are the conductivity's principal ones, which are found anew at each doping and temperature.", "While one sign of carrier conducts, the coefficient depends on how the relaxation time changes with energy, and not on its length. The second set of values has scattering in proportion to the density of states, which in doped crystals missed measurements by more, nearly always falling short, and sometimes had the wrong sign.", "Doping only moves the Fermi level in the static crystal's bands, which is crude at 10²¹ per cm³. Phonon drag and polarons are left out, and whether the crystal can be so doped or so heated isn't calculated."], "caution": "Some of these results are doubtful; see the notes after them.", "values": {"net_doping_per_cm3": [1e+18, 1e+19, 1e+20, 1e+21], "seebeck_coefficient_microvolt_per_K": {"300 K": [557, 360, 175, 67], "600 K": [672, 474, 283, 139], "900 K": [754, 556, 362, 191]}, "seebeck_coefficient_with_scattering_by_density_of_states_microvolt_per_K": {"300 K": [504, 307, 123, -8], "600 K": [590, 392, 199, 37], "900 K": [654, 456, 260, 87]}, "seebeck_coefficient_by_axis_microvolt_per_K": {"best conducting": {"300 K": [557, 360, 175, 61], "600 K": [670, 472, 280, 136], "900 K": [754, 556, 362, 194]}, "second": {"300 K": [563, 366, 179, 64], "600 K": [669, 472, 280, 132], "900 K": [749, 551, 356, 186]}, "third": {"300 K": [547, 350, 165, 100], "600 K": [685, 488, 299, 161], "900 K": [763, 566, 371, 193]}}, "conductivity_over_relaxation_time_1e18_per_ohm_m_s": {"300 K": [0.018, 0.18, 1.7, 12], "600 K": [0.014, 0.14, 1.4, 11], "900 K": [0.011, 0.11, 1.1, 9.5]}, "conductivity_over_relaxation_time_by_axis_1e18_per_ohm_m_s": {"best conducting": {"300 K": [0.028, 0.28, 2.7, 19], "600 K": [0.023, 0.22, 2.2, 17], "900 K": [0.017, 0.17, 1.7, 15]}, "second": {"300 K": [0.017, 0.17, 1.7, 13], "600 K": [0.014, 0.14, 1.4, 11], "900 K": [0.011, 0.11, 1.1, 9.1]}, "third": {"300 K": [0.0083, 0.082, 0.76, 4.9], "600 K": [0.0066, 0.065, 0.63, 5.3], "900 K": [0.0055, 0.055, 0.54, 4.8]}}, "undoped_seebeck_coefficient_microvolt_per_K": {"900 K": 144}, "undoped_seebeck_coefficient_with_scattering_by_density_of_states_microvolt_per_K": {"900 K": 550}, "undoped_seebeck_coefficient_by_axis_microvolt_per_K": {"best conducting": {"900 K": -78}, "second": {"900 K": 592}, "third": {"900 K": null}}, "undoped_conductivity_over_relaxation_time_1e18_per_ohm_m_s": {"900 K": 0.00027}, "undoped_conductivity_over_relaxation_time_by_axis_1e18_per_ohm_m_s": {"best conducting": {"900 K": 0.00031}, "second": {"900 K": 0.00031}, "third": {"900 K": 0.00019}}, "undoped_carriers_of_each_sign_per_cm3": {"900 K": 1.3e+16}, "fermi_level_below_the_valence_band_top_eV": {"300 K": [-0.1, -0.04, 0.03, 0.17], "600 K": [-0.27, -0.15, -0.03, 0.14], "900 K": [-0.48, -0.3, -0.12, 0.09]}, "conductivity_mass_in_electron_masses": {"300 K": [1.6, 1.6, 1.6, 2.3], "600 K": [2.0, 2.0, 2.0, 2.6], "900 K": [2.5, 2.5, 2.6, 3.0]}, "seebeck_mass_in_electron_masses": {"300 K": [1.6, 1.6, 1.7, 2.3], "600 K": [2.0, 2.0, 2.1, 2.7], "900 K": [2.5, 2.5, 2.6, 3.0]}, "highest_power_factor_over_relaxation_time_1e10_W_per_m_K2_s": {"300 K": null, "600 K": 21, "900 K": 35}, "doping_at_that_power_factor_per_cm3": {"300 K": null, "600 K": 1e+21, "900 K": 1e+21}, "seebeck_coefficient_at_that_power_factor_microvolt_per_K": {"300 K": null, "600 K": 139, "900 K": 191}, "with_a_coefficient_of_at_least_100_microvolt_per_K": {"highest_power_factor_over_relaxation_time_1e10_W_per_m_K2_s": {"300 K": 5.5}, "doping_at_that_power_factor_per_cm3": {"300 K": 2e+20}, "seebeck_coefficient_at_that_power_factor_microvolt_per_K": {"300 K": 136}}, "gap_of_these_bands_eV": 1.7}, "structure": {"cell": {"a": 5.096, "b": 10.503, "c": 10.859, "beta": 93.82}, "sites": [["Mn", "4a", 0, 0.1, 0], ["Mn", "4a", 0.2184, 0.2278, 0.2217], ["P", "4a", 0.0186, 0.1156, 0.7875], ["P", "4a", 0.0303, 0.4183, 0.7624], ["P", "4a", 0.1873, 0.4498, 0.9573], ["P", "4a", 0.1951, 0.2467, 0.4405], ["P", "4a", 0.2885, 0.0555, 0.5215], ["P", "4a", 0.3033, 0.2533, 0.021], ["P", "4a", 0.4135, 0.1199, 0.7113], ["P", "4a", 0.425, 0.4276, 0.6966]], "relaxed_in": "r²SCAN", "starting_structure": "a calculated one from the Materials Project"}, "ground_state": {"method": "r²SCAN", "program": "dft", "energy_above_hull_meV_per_atom": 0, "magnetic_order": "none"}, "notes_on_the_results": {"notes": ["The bands are r²SCAN's, corrected by a fit to HSE06's own levels at 51 k-points. Near the edges the fit misses a point that is left out of it by about 12 meV, on average.", "The bands have a gap of 1.70 eV, against a gap of 0.75 eV in r²SCAN with spin–orbit coupling.", "Within 0.3 eV of their top, the valence bands have maxima at Γ (one valley), at the zone-boundary point k = (0, 0, 0.5) (one valley, in one spin–orbit branch, 0.11 eV lower) and at Γ (one valley, shared by 2 bands, 0.26 eV lower). Here k is in the reciprocal axes of the conventional cell. Valleys with a barrier of under 15 meV between them count as one. Where the coupling parts the spins, a valley that is named for a point may lie beside it. Where two bands cross, the interpolation can make the crossing look like a valley.", "The sums count the calculated bands' states within 1.2 eV of the band edges, with BoltzTraP2's limit on the Fermi function's argument (fd._FD_XMAX) set to 60. For the second set, our script finds the mean squared velocity at each energy in bins of 0.005 meV, on up to eight randomly shifted k-meshes.", "BoltzTraP2 interpolated the bands from 508 k-points that symmetry leaves distinct, and misses further points near the edges by about 1 meV. The crystal's lattice planes lie up to 10.8 Å apart, so each k-point near a band edge was put on a line of 12 across the zone, at right angles to those planes. As a check, the sums were repeated with lines of half as many, and with a Fourier series that is smoother from one line to the next, each time with other random shifts. That changes the given tables of Seebeck coefficients and conductivities by 4% or less, with a coefficient's size taken as at least 86 μV/K and at most 500. Any that it changes by over 5%, or doesn't give, is null, as is an axis's coefficient wherever its conductivity is. So is any mass or power factor that rests on one, or itself changes by over 10%, or whose best doping isn't settled.", "The undoped values hang on the gap, and the coefficient above all on the assumption that electrons and holes have the same relaxation time. At 900 K they hold only for a perfect crystal, since a real one's defects can outnumber so few carriers. At 300 and 600 K so few carriers cross the gap that they aren't given.", "The highest power factor is sought among the dopings of 10¹⁷ to 10²¹ per cm³ that give the coefficient the carriers' own sign, and leave the Fermi level within 0.5 eV of the gap. At 600 and 900 K it is still rising at one of those limits.", "The remaining notes are on the crystal's structure and ground state.", "At its size, the gap in r²SCAN is typically 20 to 40% too narrow, by our tests, and can be under half the real one."]}, "run_times": {"this_property": ["r²SCAN+SOC single point with band energies, 7 runs (20 atoms, 75 k-points): from 27 s (bands at 9 k-points) to 77 s (bands at 68 k-points) on 16 vCPUs (AMD EPYC), summing to 5.8 min.", "Gaussian-process model of a hybrid's correction to the bands, 4 runs: 2 to 4 s each on 4 vCPUs (AMD EPYC), summing to 11 s.", "HSE06+SOC single point with band energies, 4 runs (20 atoms, 20 k-points, light settings): from 85 s (bands at 9 k-points) to 2.3 min (bands at 12 k-points) on 32 vCPUs (AMD EPYC), summing to 7.5 min.", "r²SCAN+SOC single point with band energies, 4 runs (20 atoms, 75 k-points): from 2.9 min (bands at 83 k-points) to 4.5 min (bands at 82 k-points) on 16 vCPUs (Intel Xeon), summing to 14 min.", "BoltzTraP2, band interpolation and Boltzmann transport, 3 runs (20 atoms, 36 bands): from 28 s (286 irreducible k-points) to 41 s (508 irreducible k-points) on 4 vCPUs (AMD EPYC), summing to 1.7 min.", "BoltzTraP2, band interpolation and search for valleys (20 atoms, 36 bands, 183 irreducible k-points): 4 s on 4 vCPUs (AMD EPYC).", "Together these used 9.4 vCPU-hours."]}}